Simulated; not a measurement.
{"formula": "V5MoSb2", "space_group": "P-4m2", "property": "optical response and colour of a metal", "method": {"name": "r²SCAN", "program": "dft", "known_error": "In our tests on 21 metals, its reflectance near 633 nm missed the measured one by 4 percentage points in the median, but by 19 to 28 in copper, TiN and AuAl₂, and in an earlier test by 38 in VN."}, "notes": ["The spectrum is that of independent particles, without local fields or spin–orbit coupling. The free electrons' damping isn't calculated, but taken as 0.1 eV. The transitions between bands are smeared by 0.1 eV, and their lifetimes, which would smooth peaks and dips, are left out.", "A reflectance is a flat surface's at normal incidence, and the colour is that of its mirror reflection in daylight. They and ε are means over polarisations. The film is free-standing and has that mean ε, and the sunlight is AM1.5G. The sphere is far smaller than the wavelength, and a value for a range is a mean over photon energy.", "The lowest plasmon is taken as the first energy at which ε₁ rises through zero with an ε₂ under 2, or under 5 if that zero is sharp. The strongest peak of energy loss can lie far higher. Over 8 eV ε₁ often grazes zero, so the plasmon can be many eV wide, and another zero could have counted. Its energy hasn't been tested against measurement."], "structure": {"cell": {"a": 4.923, "c": 4.959}, "sites": [["V", "1a", 0, 0, 0], ["V", "4k", 0.2488, 0.5, 0.2561], ["Mo", "1d", 0, 0, 0.5], ["Sb", "2g", 0, 0.5, 0.7615]], "relaxed_in": "r²SCAN", "starting_structure": "a guess, made by putting other elements into another crystal's structure, and relaxing or resizing it with learned potentials"}, "values": {"unscreened_plasma_energy_of_free_electrons_eV": 2.9, "least_unscreened_plasma_energy_over_polarisations_eV": 2.81, "polarisation_of_plasmon_and_onset": "none, as they are those of the mean ε", "lowest_plasmon_eV": 20.62, "interband_onset_eV": null, "reflectance_percent": {"450 nm": 61, "550 nm": 61, "633 nm": 64, "650 nm": 64}, "permittivity_at_633_nm": {"ε1": -0.9, "ε2": 37}, "interband_ε2": {"0.5 eV": 64, "0.75 eV": 44, "1 eV": 39, "1.25 eV": 44, "1.5 eV": 43, "2 eV": 36, "3 eV": 21, "5 eV": 7.9}, "plasmonic_quality_−ε1/ε2_at_633_nm": 0.02, "colour_CIELAB": {"L*": 83, "a*": 1, "b*": 1, "C*": 1}, "sunlight_absorbed_by_an_opaque_piece_percent": 38, "daylight_through_a_10_nm_film_percent": 13, "width_of_hyperbolic_range_eV": 0.0, "absorption_of_a_small_sphere_in_water_um2_per_um3": {"400 to 700 nm": 9.7, "700 to 1350 nm": 3.0}, "mean_interband_ε2_from_800_to_2500_nm": 45}, "ground_state": {"method": "r²SCAN", "program": "dft", "energy_above_hull_meV_per_atom": 1, "magnetic_order": "none"}, "notes_on_the_results": {"notes": ["The free electrons' plasma energy is 2.90 eV (2.8 across c and 3.1 along c). The mean ε₁ first rises through zero at 0.42 eV, but with an ε₂ of 80 that is too damped to count as a plasmon. The lowest zero that is sharp, or has little loss, is the plasmon at 20.62 eV.", "Up to 8 eV, the mean ε₂ of the transitions between bands has a local peak of 9.0 at 6.6 eV. It is already over 1 at 0.3 eV, the lowest energy that is looked at, so no onset is given. A clear window, in which it stays under 1 just above the plasmon, is looked for only where the plasmon lies under 5 eV.", "The absorption of a small sphere of it in water has no strong, clear peak between 0.5 and 5 eV, but rises to 59 μm² per μm³ by 5 eV. The sphere's plasmon needs ε₁ near −3.5 and a small ε₂.", "From 6.29 eV to 6.61 eV, ε₁ is negative for one polarisation and positive for another, and that is the widest of several such stretches. But to count as hyperbolic it has to be larger in size than ε₂ in both, and no such range is 0.05 eV wide. Within that stretch it comes nearest at 6.40 eV, where ε is 0.90 + 8.6i across c and −0.85 + 8.4i along c."]}, "run_times": {"this_property": ["r²SCAN single point with independent-particle optics (8 atoms, 490 k-points, 245-point k-mesh for the optics, 126 bands, k·p interpolation between the k-points): 83 s on 4 vCPUs (AMD EPYC)."]}}